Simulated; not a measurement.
{"formula": "BaIrZn2Sn", "space_group": "P4/mmm", "property": "electric field gradients and quadrupole couplings", "method": {"name": "r²SCAN", "program": "dft", "known_error": "These runs use's own PAW data, which differ from the ground state's."}, "notes": ["The gradients are for atoms at rest. Vzz is the tensor's principal value of largest size. A coupling is the size of eQVzz/h, for the isotope's tabulated quadrupole moment Q (Stone, IAEA, INDC(NDS)-0833, 2021).", "Spin–orbit coupling is left out, which can move the gradients at and beside Ir and Sn. In our tests it moved some heavy elements' by next to nothing, and Bi's in Bi₂Se₃ by over half."], "caution": "Some of these results are doubtful; see the notes after them.", "structure": {"cell": {"a": 4.94, "c": 5.06}, "sites": [["Ba", "1a", 0, 0, 0], ["Ir", "1d", 0.5, 0.5, 0.5], ["Zn", "2e", 0, 0.5, 0.5], ["Sn", "1c", 0.5, 0.5, 0]], "relaxed_in": "r²SCAN", "starting_structure": "a calculated one from the Alexandria database"}, "values": {"sites": {"Ba": {"Vzz_1e21_V_per_m2": -0.46, "asymmetry": 0.0, "isotope": "137Ba", "quadrupole_coupling_size_MHz": 2.65, "highest_NQR_line_MHz": 1.32}, "Ir": {"Vzz_1e21_V_per_m2": 7.35, "asymmetry": 0.0, "Vzz_axis": "along c (towards a neighbouring Sn)", "isotope": "191Ir", "quadrupole_coupling_size_MHz": 145, "highest_NQR_line_MHz": 72.5}, "Zn": {"Vzz_1e21_V_per_m2": -15.0, "asymmetry": 0.18, "isotope": "67Zn", "quadrupole_coupling_size_MHz": 44.2, "highest_NQR_line_MHz": 13.2}, "Sn": {"Vzz_1e21_V_per_m2": -34.1, "asymmetry": 0.0}}}, "ground_state": {"method": "r²SCAN", "program": "dft", "energy_above_hull_meV_per_atom": 124, "magnetic_order": "none"}, "notes_on_the_results": {"notes": ["By Löwdin's projections in the DFT code, Ir's d orbitals hold 8.41 electrons, and dxy + dx²−y² − (dxz + dyz)/2 − dz² is +0.23, with z along the axis of Vzz. These counts move charge from anions to cations, so they compare only between sites with like neighbours, and to about 0.03 electron. A positive imbalance makes Vzz more positive, but uneven p orbitals, which aren't counted, often outweigh it.", "The gradient at Ir is less sure than the known error says.", "At Ba, Zn and Sn, a coarser mesh of k-points may change the gradient by up to a quarter, or by 0.04 × 10²¹ V/m² where it is small."]}, "run_times": {"this_property": ["r²SCAN single point with electric field gradients (5 atoms, 3,136 k-points): 46 s on 4 vCPUs (Intel Xeon).", "r²SCAN single point with electric field gradients on a coarser k-mesh as a check (5 atoms, 1,458 k-points): 66 s on 4 vCPUs (Intel Xeon).", "r²SCAN single point (5 atoms, 686 k-points): 15 s on 4 vCPUs (AMD EPYC).", "Together these used 8.5 vCPU-minutes."]}}